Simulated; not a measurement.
{"formula": "InPS4", "space_group": "I-4", "property": "point defect", "of": {"defect": "O on S's site"}, "method": {"name": "r²SCAN supercell at one k-point, searched from several starting structures in PBEsol, corrected for its size, and set against HSE06's band edges", "program": "VASP 6.6.1, with our DFT code for the band edges and the permittivity, and pydefect 0.10.1 for the correction", "known_error": "This sort of defect wasn't checked systematically, but donors' levels deeper than 0.1 eV were 0.4 eV from measured ones on average, and anion vacancies' 0.6 eV; formation energies were 0.5 eV off for Schottky and Frenkel pairs, nearly all in halides, and a like calculation of neutral oxygen vacancies was 0.8 eV off."}, "notes": ["Charges from +2 to −4 were calculated, in a supercell of 48 atoms whose images lie 11.5 Å apart. There, at one mean-value k-point, away from Γ, VASP relaxed 21 defect structures with PBEsol, and then, with r²SCAN, the best at each charge that the defect held. A relaxation stops, often at its first step in the second functional, once it is predicted to gain under 4 meV more in the first or 8 meV in the second, and that gain is counted. One that runs out of steps may have up to 50 meV left. The size correction (after Kumagai and Oba) uses a static permittivity of 7.6 to 10.1 by axis.", "An electron that might trap itself beside it wasn't sought. Only the nearest neighbours are listed, so longer bonds may be left out.", "The remaining notes are on the crystal's structure and ground state.", "The gap in r²SCAN is typically 20 to 30% too narrow, by our tests."], "caution": "Some of these results are doubtful; see the notes after them.", "structure": {"cell": {"a": 5.757, "c": 9.043}, "sites": [["In", "2a", 0, 0, 0], ["P", "2c", 0, 0.5, 0.25], ["S", "8g", 0.1953, 0.2688, 0.3693]], "relaxed_in": "r²SCAN", "starting_structure": "a measured one from the Crystallography Open Database"}, "values": {"stable_charges": null, "transition_levels": null, "formation_energy_with_fermi_level_at_valence_band_top_eV": null, "formation_energy_with_fermi_level_in_mid_gap_eV": null}, "ground_state": {"method": "r²SCAN", "program": "our DFT code", "energy_above_hull_meV_per_atom": 0, "magnetic_order": "none"}, "notes_on_the_results": {"notes": ["The band edges are HSE06's, by our DFT code, 3.5 eV apart. Aligned by the mean electrostatic potential, HSE06's valence-band top lies 0.42 eV below r²SCAN's, and its conduction-band bottom 0.18 eV above r²SCAN's, whose gap is 2.89 eV with the supercell's settings. Unless it is said below, a deep level stays put while those edges move, so its depth changes by that edge's shift.", "The defect's levels aren't settled, since at a charge of +2 and −4 the whole cell rearranged. Started from the same rearrangement, the perfect supercell gains nothing that matters in PBEsol, so the rearrangement is the defect's own, and reaches too far for this cell.", "The study goes on without counting those runs of the defect, so none of the numbers below is settled. That leaves no calculated state at a charge of +2 and −4, though one there may be stable. It may lie far lower, so any formation energy below may be far too high, and any charge beyond those that were calculated is a guess. As the Fermi level rises through the gap, the defect's charge goes from +1 to 0, then −2, then −3. (+1/0) lies 0.21 eV above the valence-band top and 3.28 eV below the conduction-band bottom: its hole traps itself on a pair of S that were 3.46 Å apart. That comes from the closed shell's own orbital, counted from the band edge, which avoids the self-interaction that spreads such a carrier. This level moves with that edge, so HSE06's shift is no part of its depth. This study doesn't try the perfect crystal, which may trap a hole as deeply by itself. (0/−2) lies 2.84 eV above the valence-band top and 0.66 eV below the conduction-band bottom. It takes more than one electron at once (negative U), and there the charge −1 lies 0.20 eV higher. (−2/−3) lies 3.40 eV above the valence-band top and 0.10 eV below the conduction-band bottom.", "At a charge of 0, it has 1 P at 1.55 Å and 1 In at 2.14 Å, where S had 1 P at 2.05 Å and 1 In at 2.50 Å, and lies 0.6 Å off the site. At a charge of −2, it has 1 P at 1.54 Å and 1 In at 2.29 Å, where S had 1 P at 2.05 Å and 1 In at 2.50 Å, and lies 0.8 Å off the site, and one S atom has moved 1.0 Å towards the defect's site. At a charge of −3, with one unpaired electron and 34% of the atoms' spin on one In, it has 1 P at 1.53 Å and 1 In at 2.33 Å, where S had 1 P at 2.05 Å and 1 In at 2.50 Å, and lies 0.8 Å off the site, and one S atom has moved 1.1 Å towards the defect's site. At a charge of +1 the defect has the trapped hole. It is shared by two S, which close from 3.46 to 3.09 Å and hold 47% and 41% of its orbital.", "Formation energy, not settled: 0.50 eV with the Fermi level in mid-gap (0.28 eV at the valence-band top and −0.92 eV at the conduction-band bottom), under the conditions of growth that favour the defect most, with chemical potentials, counted from the elements at 0 K, of −2.71 eV for O and 0.00 eV for S, in equilibrium with solid In₂S₃ from the Materials Project and solid InP₃O₉ from the Materials Project. Where the energy is below zero, the defect would form until it had moved the Fermi level.", "At a charge of −2 the defect can capture a hole from the valence-band top, which frees 2.64 eV. Its luminescence isn't settled, since its levels aren't, so these numbers are only for information. The atoms then move, by 12.8 amu^½ Å in mass-weighted distance, and give 0.88 eV to phonons, so the emission peaks at 1.76 eV. Of that relaxation, 0.06 eV is the correction for the cell's size, mostly for the ions' polarisation beyond it. The motion and its forces are only those within the cell. By the forces that set off that motion, the phonons' mean energy is 21 meV, and so the Huang–Rhys factor is 41. That makes the band 0.32 eV wide at half its height in the cold, and 0.52 eV at 300 K. The two states' parabolas cross 0.89 eV up, which is the classical barrier to capture without light. Any error in HSE06's gap passes into these energies. This capture is at the level (−1/−2), 2.64 eV above the valence-band top and 0.86 eV below the conduction-band bottom. That isn't among the levels above, since the state at a charge of −1 misses being stable by 0.20 eV where it comes nearest. In that state, with one unpaired electron and 44% of the atoms' spin on one In, it has 1 P at 1.53 Å and 1 In at 2.31 Å, where S had 1 P at 2.05 Å and 1 In at 2.50 Å, and lies 0.5 Å off the site.", "At a charge of +2 and −4 at least one starting structure didn't settle, or rearranged the whole cell, and is left out. That near the conduction-band bottom, and at so high a charge, (−2/−3) may not lie in the gap at all, given the error of the correction for the cell's size.", "These further numbers aren't settled. States at a charge of +2 and −4 aren't counted, since the whole cell rearranged. If they are counted, then by r²SCAN's own states, at +2, 0, −1, −2, −3 and −4, without the trapped one, (−2/−4) lies 0.46 eV below the conduction-band bottom, and the uncounted state at a charge of +2 misses being stable by 1.59 eV.", "The remaining notes are on the crystal's structure and ground state.", "Learned potentials relaxed some other structures of this formula and put them higher, and DFT didn't calculate them, so one may still be lower."]}, "run_times": {"this_property": ["Our DFT code, r²SCAN single point (6 atoms, 4×4×4 k-mesh): 6 s on 4 vCPUs (AMD EPYC).", "Our DFT code, HSE06 single point with band energies (6 atoms, 4×4×4 k-mesh, bands at 1 k-point): 15 s on 16 vCPUs (AMD EPYC).", "Our DFT code, r²SCAN single point with band energies (6 atoms, 5×5×5 k-mesh, bands at 4 k-points): 7 s on 4 vCPUs (AMD EPYC).", "Our DFT code, r²SCAN DFPT Γ-point phonons, permittivity and Born charges with their ground state (6 atoms, 5×5×5 k-mesh, further k-points of its own for the field's response): 17 s on 16 vCPUs (AMD EPYC).", "pydefect, finite-size charge corrections, 32 runs: 2 to 3 s each on 4 vCPUs (AMD EPYC), summing to 67 s.", "Its runs, timed or not, include those on the perfect crystal, and any on an element, but not those behind its hull of competing phases."]}}